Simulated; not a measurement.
{"what": "The passage of one Pb atom through monolayer h-BN with a Stone–Wales defect.", "series": ["Metals through monolayer h-BN with a Stone–Wales defect (the metal changes)", "Pb through openings in monolayer h-BN (the opening changes)", "Pb through sheets with a Stone–Wales defect (the sheet changes)"], "method": "Plane-wave PAW DFT in our DFT code, with a smooth cutoff about 510 eV, Gaussian smearing of 0.01 eV, a dipole correction and a search for lower electronic states at each minimum and top. Structures, and every value that names no other method, are from r²SCAN+rVV10 on Γ alone, at its own lattice constant. The values of HSE06+rVV10, rev-vdW-DF2, RPBE are single points at those structures, and not their own minima or saddles. HSE06's rVV10 has our DFT code's own fitted damping. RPBE has no dispersion. The periodic cell is neutral, with one guest, and the sheet free-standing, with no substrate, metal film or field. Energies are static, with no zero-point or thermal terms, and with collinear spin and no spin–orbit coupling.", "search": "The learned potential PET-MAD-S 1.6 proposed the structures: it dropped the atom on up to ten spots of each face (or of one, where they're alike) and put it at 16 random places in the sheet, all within 2.5 Å of the defect's middle, and relaxed 13 ways through, of which 1 had its minima relaxed in DFT. The minima and tops given here were then relaxed in r²SCAN+rVV10, with every atom free and the cell fixed, the tops by a climbing elastic band. The atom was also dropped into the widest channel in r²SCAN+rVV10 itself. The path is the lowest over all those hops, which may be joined through copies by symmetry. Hops that looked far lower than the highest weren't climbed. No path was tried on which the atom stays behind in place of one of the sheet's, so a lower route may exist.", "lab_check": "The barriers are unchecked, as we found no measured one for a metal's passage through a known opening. Against related measurements, mostly on supported sheets or bulk crystals, r²SCAN+rVV10 missed two of our marks. Taking a top under the free atom's energy plus 0.3 eV as passable, it gave 4 of 5 reported outcomes (3 of them inferred with DFT's help), but not the only one that was blocked, Au at bilayer silica. For K on graphene it gave a binding 46% (0.46 eV) stronger, and a height just over 7% lower, than those on graphite, against marks of 25% and 7%. It met our marks on 6 bond lengths in graphene's holes (1.2% off on average; 4 are EXAFS fits of N-doped carbon powders) and on adatoms' sites and magnetism (5 of 6 right, but not Co's site).", "known_errors": "The search can miss a lower path or minimum. A second one, with other random starts and twice the effort, moved 5 of 58 random cases' barriers by over 0.1 eV: one down by 0.4 eV (53%), and four up by 8 to 14%. Another learned potential led DFT to a barrier over 0.1 eV lower in 2 of 27 (by 4 to 5%), and to such a deeper minimum in 1 of 28 (by 7% of its binding). Cells about twice as large moved 10 barriers by 0.05 eV on average (1.5% of their mean, but 45% of the smallest), and their binding energies by up to 7%, though the cases that depend most on the k-mesh weren't among them. In 4 cases VASP, on the same structures, differed by up to 0.02 eV in the barrier (at most 8%) and up to 0.13 eV in the binding energy (29% of that one).", "definitions": "A minimum counts if the guest has pulled none of the sheet's atoms from its place and lies within 3.3 Å of the defect's axis, or else only where no other was found. A landing is the lowest such one that an atom dropped from that side relaxed into, which can lie within the sheet, or at which the proposed paths stopped at over 0.5 Å from the middle on that side, if the way from there has the same top. A barrier is the path's top over that landing, so it leaves out the energy to get away again afterwards. The binding energy is the free atom's and the empty sheet's, less that of the deepest minimum that counts, which needn't lie on the path. A height is over the sheet's middle plane, as that lies about the atom. The solid metal is fcc Pb.", "empty_sheet": {"cell": "B36N36", "unstrained_lattice_constant_A": 2.499, "faces_are_alike": false, "widest_straight_channel_radius_to_the_nuclei_A": 1.52, "buckling_A": 1.64, "cell_moment_muB": {"r²SCAN+rVV10": 0.0, "HSE06+rVV10": 0.0, "rev-vdW-DF2": 0.0, "RPBE": 0.0}, "highest_filled_and_lowest_empty_level_from_the_upper_vacuum_eV": {"r²SCAN+rVV10": [-5.66, -1.74], "HSE06+rVV10": [-6.22, -1.52]}, "about": "This is the lowest form that was found from starts near the plain cut. One whose atoms have hopped to other sites could be lower.", "largest_move_as_the_opening_relaxed_A": 0.89}, "free_atom_moment_muB": {"r²SCAN+rVV10": 2.0, "HSE06+rVV10": 2.0, "rev-vdW-DF2": 2.0, "RPBE": 2.0}, "outcome": "In the atom's deepest minimum the rotated bond has turned back, so the defect is gone, which gains the sheet alone 7.2 eV in r²SCAN+rVV10. The lowest path that was found goes by way of that healed sheet, so its top is no barrier for passing through the defect, and neither that nor a binding energy is given.", "landing_from_above": {"height_A": 2.19, "nearest_neighbours_A": {"N": [2.16, 2.19]}, "guest_hirshfeld_moment_muB": 0.0, "guest_bader_charge_e": 1.14, "sheet_bonds_opened": ["N–N from 1.45 to 2.67 Å"], "largest_move_of_a_sheet_atom_A": 1.5, "cell_moment_muB": {"r²SCAN+rVV10": 0.0, "HSE06+rVV10": 0.0, "rev-vdW-DF2": 0.0, "RPBE": 0.0}, "highest_filled_and_lowest_empty_level_from_the_upper_vacuum_eV": {"r²SCAN+rVV10": [-4.77, -2.47], "HSE06+rVV10": [-5.32, -2.37]}}, "landing_from_below": {"height_A": -2.84, "nearest_neighbours_A": {"N": [2.77]}, "guest_hirshfeld_moment_muB": 1.71, "guest_bader_charge_e": 0.03, "sheet_bonds_opened": ["B–B from 1.69 to 2.50 Å", "N–N from 1.45 to 2.50 Å"], "sheet_bonds_made": ["B–N from 2.47 to 1.44 Å", "B–N from 2.64 to 1.44 Å"], "largest_move_of_a_sheet_atom_A": 1.05, "cell_moment_muB": {"r²SCAN+rVV10": 2.0, "HSE06+rVV10": 2.0, "rev-vdW-DF2": 2.0, "RPBE": 2.0}, "highest_filled_and_lowest_empty_level_from_the_upper_vacuum_eV": {"r²SCAN+rVV10": [-3.74, -2.34], "HSE06+rVV10": [-3.98, -2.16]}}, "top_of_the_path": {"height_A": 0.41, "nearest_neighbours_A": {"N": [2.04, 2.07]}, "guest_hirshfeld_moment_muB": 0.0, "guest_bader_charge_e": 1.2, "sheet_bonds_opened": ["B–N from 1.46 to 4.14 Å", "N–N from 1.45 to 4.06 Å"], "largest_move_of_a_sheet_atom_A": 3.33, "cell_moment_muB": {"r²SCAN+rVV10": 0.0, "HSE06+rVV10": 0.0, "rev-vdW-DF2": 0.0, "RPBE": 0.0}, "highest_filled_and_lowest_empty_level_from_the_upper_vacuum_eV": {"r²SCAN+rVV10": [-5.26, -3.57], "HSE06+rVV10": [-5.7, -3.37]}, "energy_of_bending_the_sheet_alone_eV": 6.48}, "path": {"about": "From above to below, in r²SCAN+rVV10. Energies count from the landing from above, and the images' include the smearing's entropy.", "steps": [{"minimum_eV": 0.0, "height_A": 2.19, "nearest_neighbours_A": {"N": [2.16, 2.19]}}, {"hop": "not climbed, as it looked far lower than the highest"}, {"minimum_eV": 0.79, "height_A": 1.81, "nearest_neighbours_A": {"N": [2.18, 2.28]}}, {"hop": "climbed", "top_eV": 4.37, "images_height_A": [1.81, 1.75, 1.41, 0.41, -0.86, -1.62, -1.9, -2.03], "images_eV": [0.79, 0.93, 1.98, 4.37, 2.42, 1.16, 0.83, 0.77], "images_cell_moment_muB": [0, 0, 0, 0, 0, 0, 0, 0]}, {"minimum_eV": 0.77, "height_A": -2.03, "nearest_neighbours_A": {"N": [2.15, 2.18]}}, {"hop": "not climbed, as it looked far lower than the highest"}, {"minimum_eV": -5.43, "height_A": -2.84, "nearest_neighbours_A": {"N": [2.77]}}], "crosses_this_far_from_the_axis_A": 0.5}, "structures": {"about": "Cartesian positions in Å, from r²SCAN+rVV10, of the guest and of 24 of the sheet's atoms about its way.", "cell": [[14.996, 0.0, 0.0], [-7.498, 12.987, 0.0], [0.0, 0.0, 14.0]], "empty": ["B -0.38 -0.44 -0.41", "N 0.29 0.62 0.12", "B -1.72 2.45 0.18", "N -0.36 1.90 0.38", "N -1.79 3.93 0.28", "B 1.82 -3.98 -0.34", "B 0.43 -1.92 -0.59", "N 1.75 -2.51 -0.36", "B 1.76 0.66 0.34", "N 2.94 -0.26 0.14", "B 0.75 2.72 0.72", "N 1.98 1.99 0.79", "N 0.67 4.13 0.76", "B 2.96 -1.73 -0.09", "B 4.28 0.40 0.23", "B 3.22 2.64 0.67", "N -4.33 -0.40 -0.32", "N -3.21 -2.63 -0.62", "B -3.01 0.27 -0.32", "N -1.82 -0.55 -0.58", "N -2.97 1.72 -0.06", "B -0.67 -4.13 -0.63", "B -1.95 -1.98 -0.74", "N -0.71 -2.74 -0.86"], "landing_from_above": ["Pb -0.91 0.68 2.61", "B -0.15 -0.48 0.24", "N 0.66 -0.17 1.34", "B -1.86 2.64 0.45", "N -0.67 2.12 1.02", "N -1.88 4.03 0.04", "B 1.84 -3.95 -0.41", "B 0.52 -1.84 -0.47", "N 1.82 -2.49 -0.37", "B 1.88 0.43 0.81", "N 3.05 -0.34 0.35", "B 0.61 2.65 0.67", "N 1.88 1.89 0.72", "N 0.62 4.02 0.19", "B 3.04 -1.76 -0.02", "B 4.33 0.37 0.27", "B 3.12 2.56 0.39", "N -4.29 -0.37 0.07", "N -3.15 -2.56 -0.23", "B -2.99 0.33 0.19", "N -1.72 -0.49 0.17", "N -3.06 1.80 0.31", "B -0.66 -4.05 -0.51", "B -1.89 -1.88 -0.24", "N -0.69 -2.62 -0.57"], "landing_from_below": ["Pb -1.88 -0.37 -2.92", "B -0.61 0.37 -0.06", "N 0.63 -0.36 -0.01", "B -1.87 2.53 -0.01", "N -0.62 1.81 -0.01", "N -1.87 3.97 0.00", "B 1.87 -3.97 0.01", "B 0.63 -1.80 0.00", "N 1.87 -2.53 0.01", "B 1.88 0.36 0.00", "N 3.12 -0.36 0.01", "B 0.63 2.53 0.00", "N 1.88 1.80 0.00", "N 0.63 3.97 0.00", "B 3.12 -1.80 0.01", "B 4.37 0.36 0.01", "B 3.12 2.53 0.00", "N -4.38 -0.36 -0.01", "N -3.13 -2.53 0.00", "B -3.14 0.37 -0.06", "N -1.87 -0.36 -0.15", "N -3.12 1.81 -0.01", "B -0.62 -3.97 0.01", "B -1.87 -1.82 -0.06", "N -0.62 -2.53 0.00"], "top_of_the_path": ["Pb -0.43 0.17 1.15", "B 1.29 -1.25 2.36", "N 2.08 -0.23 2.51", "B -1.93 2.63 0.21", "N -0.70 2.15 0.75", "N -1.93 4.04 -0.09", "B 1.81 -3.96 0.00", "B 0.61 -2.18 1.06", "N 1.82 -2.53 0.31", "B 2.30 0.49 1.26", "N 3.12 -0.31 0.33", "B 0.62 2.69 0.62", "N 1.90 1.90 0.83", "N 0.61 4.05 0.15", "B 3.07 -1.76 0.19", "B 4.34 0.40 0.02", "B 3.09 2.58 0.30", "N -4.45 -0.35 -0.25", "N -3.21 -2.57 -0.12", "B -3.19 0.35 -0.09", "N -2.04 -0.47 0.01", "N -3.14 1.82 -0.01", "B -0.71 -4.00 0.14", "B -1.98 -1.89 0.16", "N -0.73 -2.62 0.57"]}, "run_times": ["relaxation with r²SCAN+rVV10 in our DFT code (2 atoms): 4 s on 8 vCPUs (AMD EPYC).", "starting structures, relaxed by the learned potential PET-MAD-S 1.6 (72 atoms): 128 s on 4 vCPUs (AMD EPYC).", "r²SCAN+rVV10 relaxations in our DFT code, with searches for lower electronic states, 16 runs (72 to 73 atoms): 30 to 378 s each on 16 vCPUs (AMD EPYC, Intel Xeon).", "a search for resting places and paths, by the learned potential PET-MAD-S 1.6 (73 atoms): 2,508 s on 8 vCPUs (AMD EPYC).", "r²SCAN+rVV10 climbing elastic band in our DFT code, with a search for lower electronic states at its top (73 atoms): 382 s on 16 vCPUs (Intel Xeon).", "single points in our DFT code, with searches for lower electronic states, by r²SCAN+rVV10, rev-vdW-DF2, RPBE, 5 runs (1 to 73 atoms): 46 to 259 s each on 16 vCPUs (AMD EPYC, Intel Xeon).", "HSE06+rVV10 single point in our DFT code, started from r²SCAN+rVV10's, with searches for lower electronic states, 3 runs (73 atoms): 17 to 24 s each on one H100.", "single points in our DFT code, with searches for lower electronic states, by r²SCAN+rVV10 (72 atoms): 188 s on 16 vCPUs (Intel Xeon).", "HSE06+rVV10 single point in our DFT code, started from r²SCAN+rVV10's, with searches for lower electronic states, 2 runs (1 to 72 atoms): 19 to 31 s each on one H200.", "r²SCAN+rVV10 relaxation of the solid metal in our DFT code (1 atoms): 18 s on 8 vCPUs (AMD EPYC)."]}